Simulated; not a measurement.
{"formula": "VPdGa2", "space_group": "P4/mmm", "property": "orbital make-up of the electronic states", "method": {"name": "r²SCAN, with Löwdin's projections of the states", "program": "our DFT code", "known_error": "In our tests on 61 crystals, our DFT code and VASP agreed within 0.05 eV on a centre and 1 point on a share nine times in ten, but another choice of orbitals often changes a share by 10 to 60% of itself, and typically moves a centre by 0.1 eV, or by 0.3 for an early metal's d and 0.7 for a metal's p."}, "notes": ["Our DFT code projects the states on free atoms' orbitals, made orthogonal by Löwdin's method, and our own script averages over energy, so counts and shares are approximate.", "A shell's centre is the mean energy of the middle 80% of its filled states, over all its element's atoms, and its marks are the means around their 10% and 90% points. Its count includes its share of the bonds, so a formally empty shell has one too.", "Energies are from the Fermi level, and states are counted down to −12 eV, or −17 for V 3d, Ga 4s and Ga 4p. A shell may have gaps between its marks, so its centre is a mean and needn't be a level. Weight in a distant band can pull a mark far out, and the centre too.", "Densities of states are of both spins, and are converged to about 5%, except beside narrow peaks and in dips. Those at the Fermi level are averaged over about 0.1 eV, so beside a steep edge they take in its tail.", "The rest of the states lies in shells that aren't named, such as most elements' outer s, or in no orbital, as between the atoms. Most metals' empty p shells aren't projected on, so their neighbours' counts and shares take in part of that weight.", "The remaining notes are on the crystal's structure and ground state.", "r²SCAN can give a metal moments that are too large, or that the real one lacks, and can choose the wrong order."], "structure": {"cell": {"a": 2.772, "c": 7.483}, "sites": [["V", "1a", 0, 0, 0], ["Pd", "1b", 0, 0, 0.5], ["Ga", "2h", 0.5, 0.5, 0.2558]], "relaxed_in": "r²SCAN", "starting_structure": "a calculated one from the Alexandria database"}, "values": {"filled_shells": {"V 3d": {"electrons_per_atom": 3.9, "centre_eV": -1.77, "lower_mark_eV": -4.2, "upper_mark_eV": -0.5}, "Pd 4d": {"electrons_per_atom": 9.3, "centre_eV": -3.54, "lower_mark_eV": -5.7, "upper_mark_eV": -1.7}, "Ga 4s": {"electrons_per_atom": 1.0, "centre_eV": -7.44, "lower_mark_eV": -10.1, "upper_mark_eV": -3.2}, "Ga 4p": {"electrons_per_atom": 2.3, "centre_eV": -3.98, "lower_mark_eV": -8.4, "upper_mark_eV": -0.9}}, "states_at_the_fermi_level_per_eV_per_atom": 0.35, "mean_states_per_eV_per_atom_in_ranges_from_the_fermi_level": {"−1.5 to 0 eV": 0.59, "−0.3 to 0 eV": 0.42, "0 to 0.3 eV": 0.32, "0 to 1.5 eV": 0.54}, "shares_at_the_fermi_level_percent": {"V 3d": 45, "Ga 4p": 31, "Pd 4d": 17, "Ga 4s": 3, "the rest": 4}, "states_at_the_fermi_level_per_eV_per_atom_of_its_element": {"V 3d": 0.63, "Pd 4d": 0.24, "Ga 4s": 0.023, "Ga 4p": 0.22}}, "ground_state": {"method": "r²SCAN", "program": "our DFT code", "energy_above_hull_meV_per_atom": 72, "magnetic_order": "antiferromagnetic"}, "notes_on_the_results": {"notes": ["Within 1.5 eV of the Fermi level the density of states, per eV and atom and averaged over about 0.1 eV, is highest (1.17) at +1.40 eV. Within 1.5 eV of the Fermi level it is lowest (0.31) at +1.05 eV."]}, "run_times": {"this_property": ["Our DFT code, r²SCAN single point with density of states (8 atoms, 405 k-points, 2,601-point k-mesh for the density of states, spin-polarised): 36 s on 16 vCPUs (Intel Xeon)."]}}